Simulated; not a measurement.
{"formula": "C10H12MnO4P", "space_group": "P-1", "property": "Bader charges", "method": {"name": "r²SCAN+rVV10, with Bader's analysis of the density", "program": "our DFT code", "known_error": "In our tests on over 100 crystals, our DFT code's and VASP's mean charges of an element differed by 0.01 e in the median, and by about 0.3 e at most, in perchlorates, where our DFT code's match a calculation with all the electrons."}, "notes": ["Sites are numbered by element in the order of the structure's list, and are given only where an element's atoms differ by 0.05 e or more.", "A Bader charge is not an oxidation state: in a salt it's usually smaller, and in an alloy it also counts how the atoms share the space.", "Our own script averages the atoms' charges, and gives any maximum of the density on a bond between two like atoms of a non-metal or metalloid to those atoms.", "The remaining notes are on the crystal's structure and ground state.", "In a crystal of molecules, the gap in r²SCAN+rVV10 was typically 35 to 45% narrower than by G₀W₀ in our tests."], "structure": {"cell": {"a": 8.307, "b": 8.361, "c": 9.504, "alpha": 103.31, "beta": 114.25, "gamma": 102.96}, "sites": [["Mn", "2i", 0.084, 0.404, 0.1624], ["H", "2i", 0.1157, 0.7978, 0.2253], ["H", "2i", 0.1003, 0.8265, 0.5768], ["H", "2i", 0.1599, 0.0903, 0.4961], ["H", "2i", 0.2236, 0.1519, 0.707], ["H", "2i", 0.266, 0.8375, 0.5064], ["H", "2i", 0.3065, 0.9943, 0.0749], ["H", "2i", 0.3633, 0.9634, 0.8691], ["H", "2i", 0.3816, 0.0518, 0.2871], ["H", "2i", 0.3804, 0.7699, 0.7643], ["H", "2i", 0.414, 0.7375, 0.0756], ["H", "2i", 0.4685, 0.337, 0.6724], ["H", "2i", 0.491, 0.1509, 0.5621], ["C", "2i", 0.0195, 0.1857, 0.166], ["C", "2i", 0.0839, 0.529, 0.7844], ["C", "2i", 0.2494, 0.3651, 0.0904], ["C", "2i", 0.2557, 0.4945, 0.3794], ["C", "2i", 0.2433, 0.9029, 0.607], ["C", "2i", 0.2603, 0.0906, 0.6151], ["C", "2i", 0.3906, 0.8002, 0.1769], ["C", "2i", 0.39, 0.9035, 0.7694], ["C", "2i", 0.4107, 0.9905, 0.1893], ["C", "2i", 0.4607, 0.2024, 0.6619], ["P", "2i", 0.1439, 0.673, 0.1177], ["O", "2i", 0.0126, 0.9527, 0.827], ["O", "2i", 0.1833, 0.4776, 0.7478], ["O", "2i", 0.3526, 0.3416, 0.044], ["O", "2i", 0.356, 0.549, 0.5199]], "relaxed_in": "r²SCAN+rVV10", "starting_structure": "a measured one from the Crystallography Open Database"}, "values": {"mean_charges_e": {"Mn": 0.95, "H": -0.04, "C": 0.34, "P": 0.9, "O": -1.2}, "charges_of_unlike_sites_e": {"H1": -0.52, "H2": 0.0, "H3": 0.0, "H4": 0.01, "H5": -0.02, "H6": 0.0, "H7": -0.01, "H8": 0.0, "H9": 0.03, "H10": 0.03, "H11": 0.02, "H12": -0.01, "C1": 0.94, "C2": 0.95, "C3": 0.96, "C4": 0.96, "C5": 0.03, "C6": 0.02, "C7": -0.5, "C8": 0.02, "C9": 0.02, "C10": 0.02}, "mean_basin_volumes_Å3": {"Mn": 8.6, "H": 6.8, "C": 8.9, "P": 13.7, "O": 19.2}}, "ground_state": {"method": "r²SCAN+rVV10", "program": "our DFT code", "energy_above_hull_meV_per_atom": 284, "magnetic_order": "none"}, "notes_on_the_results": {"notes": ["The remaining notes are on the crystal's structure and ground state.", "Its volume ends 9% smaller than in the measured structure from which it began. The calculation leaves out thermal and zero-point expansion."]}, "run_times": {"this_property": ["Our DFT code, r²SCAN+rVV10 single point with Bader charges (56 atoms, 80 k-points): 52 s on 16 vCPUs (AMD EPYC)."]}}